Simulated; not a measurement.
{"formula": "Li2Fe3SbO8", "space_group": "P6_3mc", "property": "band gap", "method": {"name": "HSE06, without phonons or spin–orbit coupling, but for the values that name the coupling", "program": "dft", "known_error": "In our tests on 44 magnetic insulators of 3d metals, HSE06 missed the measured gap, mostly an edge of absorption, by 0.7 eV on average, and was usually too wide."}, "notes": ["Whether the gap is direct is judged in the zone of the magnetic cell, which is twice as large as the crystal's primitive cell and folds its bands.", "Excitations within a partly filled d shell can absorb light far below this gap.", "That is with the moments along c, and is only an estimate, since a magnet's band edges may be other states in the two methods.", "The remaining notes are on the crystal's structure and ground state.", "r²SCAN+U can choose the wrong magnetic order, or give one to a crystal that really has none."], "caution": "The crystal's structure or ground state is in some doubt; see the notes after the results.", "values": {"band_gap_eV": 3.0, "gap_type": "direct", "least_direct_gap_eV": 3.0, "band_gap_with_spin_orbit_eV": 3.0, "sizes_of_the_largest_moments_within_atomic_spheres_μB": {"Fe": 4.0, "O": 0.35}}, "structure": {"cell": {"a": 5.939, "c": 9.628}, "sites": [["Li", "2a", 0, 0, 0], ["Li", "2b", "1/3", "2/3", 0.0848], ["Fe", "6c", 0.1704, 0.8296, 0.7752], ["Sb", "2b", "1/3", "2/3", 0.5014], ["O", "2a", 0, 0, 0.187], ["O", "2b", "1/3", "2/3", 0.8831], ["O", "6c", 0.1681, 0.8319, 0.3939], ["O", "6c", 0.4813, 0.5187, 0.6412]], "relaxed_in": "r²SCAN+U (U = 2.5 eV on Fe)", "starting_structure": "a calculated one from the Materials Project"}, "ground_state": {"method": "r²SCAN+U", "program": "dft", "energy_above_hull_meV_per_atom": 16, "band_gap_eV": 2.0, "band_gap_with_spin_orbit_eV": 2.0, "magnetic_order": "antiferromagnetic"}, "notes_on_the_results": {"notes": ["Spin–orbit coupling doesn't change the gap in r²SCAN+U on this structure, and so is taken not to change HSE06's.", "The remaining notes are on the crystal's structure and ground state.", "In its magnetic order, a distortion shifts atoms by up to 0.01 Å, which is averaged out in the structure that is given."]}, "run_times": {"this_property": ["HSE06 single point with band energies (56 atoms, 18 k-points, bands at 8 k-points, spin-polarised): 5.2 min on 32 vCPUs (Intel Xeon)."]}}